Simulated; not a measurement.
{"formula": "Li3ScBr6", "space_group": "C2", "property": "effective masses", "method": {"name": "r²SCAN+rVV10 without spin–orbit coupling or phonons, as the bare bands' conductivity masses, averaged over each edge's carriers at 300 K", "program": "The DFT code and BoltzTraP2 26.3.1"}, "notes": ["A carrier's mass is the harmonic mean over directions.", "The distance to the next band is the least at one k-point, among the states within 0.1 eV of the edge.", "Coordinates of k are in the reciprocal axes of the conventional cell.", "The remaining notes are on the crystal's structure and ground state.", "The gap of a halide in r²SCAN+rVV10 is typically 25 to 35% too narrow, by our tests."], "caution": "Some of these results are doubtful; see the notes after them.", "values": {"electron_mass_mₑ": 4.2, "electron_masses_by_direction_mₑ": {"at 6° from the normal to the bc plane": 3.4, "at 6° from c": 4.7, "along b": 4.7}, "electron_density_of_states_mass_mₑ": 7.5, "effective_density_of_conduction_states_at_300_K_per_cm3": 5.2e+20, "conduction_bottom_at": "zone-boundary point k = (0.5, 0.5, −0.5)", "distance_to_the_next_conduction_band_eV": 0.01, "hole_mass_mₑ": 1.9, "hole_masses_by_direction_mₑ": {"at 15° from the normal to the ab plane": 1.4, "along b": 2.3, "at 15° from a": 2.4}, "hole_density_of_states_mass_mₑ": 5.4, "effective_density_of_valence_states_at_300_K_per_cm3": 3.2e+20, "valence_top_at": "Γ", "distance_to_the_next_valence_band_eV": 0.0}, "structure": {"cell": {"a": 6.688, "b": 11.506, "c": 6.684, "beta": 109.54}, "sites": [["Li", "2a", 0, 0, 0], ["Li", "2a", 0, 0.3384, 0], ["Li", "2b", 0, 0.5076, 0.5], ["Sc", "2a", 0, 0.67, 0], ["Br", "4c", 0.2375, 0.5064, 0.2472], ["Br", "4c", 0.245, 0.8336, 0.2387], ["Br", "4c", 0.246, 0.6658, 0.7618]], "relaxed_in": "r²SCAN+rVV10", "starting_structure": "a calculated one, made by putting other elements into a structure from the Materials Project or the Crystallography Open Database and relaxing it with the learned potential PET-OMat"}, "ground_state": {"method": "r²SCAN+rVV10", "program": "dft", "energy_above_hull_meV_per_atom": 3, "magnetic_order": "none"}, "notes_on_the_results": {"notes": ["The conduction band comes within 0.02 eV of its bottom at the zone-boundary point k = (0, 1, 0) too.", "The valence band comes within 0.02 eV of its top at the zone-boundary point k = (0, 1, 0) too."], "on_the_method": {"known_error": "We have no test on bands as narrow as its electrons', whose masses depend strongly on the functional, and whose real carriers often hop as small polarons, while in our tests the holes' masses of nine semiconductors were 13% off HSE06's."}}, "run_times": {"this_property": ["r²SCAN+rVV10 single point with band energies, 6 runs (10 atoms, 36 k-points): from 9 s (bands at 67 k-points) to 23 s (bands at 281 k-points) on 16 vCPUs (Intel Xeon), summing to 98 s.", "r²SCAN+rVV10 single point with band energies (10 atoms, 36 k-points, bands at 1 k-point): 9 s on 4 vCPUs (Intel Xeon).", "BoltzTraP2, band interpolation and Boltzmann transport (10 atoms, 8 bands, 674 irreducible k-points): 33 s on 4 vCPUs (AMD EPYC).", "Together these used 29 vCPU-minutes."]}}